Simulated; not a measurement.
{"formula": "Ba2MgBiSb", "space_group": "Cmc2_1", "property": "point defect", "of": {"defect": "La on Ba's site", "site": ["Ba", "4a", 0, 0.033, 0]}, "method": {"name": "HSE06 supercell at one k-point, with the atoms held where r²SCAN+rVV10 left them after a search in PBEsol, and corrected for its size", "program": "VASP 6.6.1, with our DFT code for the band gap and the permittivities, and pydefect 0.10.1 for the correction"}, "notes": ["Charges from +1 to −1 were calculated, in a supercell of 50 atoms whose images lie 12.8 Å apart. There, at one mean-value k-point, away from Γ, VASP relaxed eleven defect structures with PBEsol, and then, with r²SCAN+rVV10, the best at each charge that the defect held. A relaxation stops, often at its first step in the second functional, once it is predicted to gain under 4 meV more in the first or 8 meV in the second, and that gain is counted. One that runs out of steps may have up to 50 meV left. The size correction (after Kumagai and Oba) uses a static permittivity of 15.3 to 15.9 by axis. Of two sites it is on the one that is lowest at a charge of +1, by 0.49 eV in PBEsol. Its other charges were started only there, and on another site its levels may differ.", "Only the nearest neighbours are listed, so longer bonds may be left out.", "A shallow level's depth isn't the hybrid's own, since the model takes its mass and permittivity from the study in r²SCAN.", "The remaining notes are on the crystal's structure and ground state.", "The ground state's two gaps alone don't show whether spin–orbit coupling has inverted the bands.", "Without spin–orbit coupling, the gap in r²SCAN+rVV10 of a compound of Pb, Bi or Po can be far wider than the real one, as it is in PbTe and Bi₂Te₃.", "With spin–orbit coupling a gap in r²SCAN+rVV10 is usually too narrow, unless the bands are inverted, so it needn't be nearer the real one than the gap without."], "caution": "Some of these results are doubtful; see the notes after them.", "structure": {"cell": {"a": 4.957, "b": 18.597, "c": 8.423}, "sites": [["Ba", "4a", 0, 0.033, 0], ["Ba", "4a", 0, 0.2022, 0.3171], ["Mg", "4a", 0, 0.4085, 0.145], ["Bi", "4a", 0, 0.1693, 0.7258], ["Sb", "4a", 0, 0.44, 0.7946]], "relaxed_in": "r²SCAN+rVV10", "starting_structure": "a calculated one from the Open Quantum Materials Database"}, "values": {"host_band_gap_eV": 1.19, "stable_charges": [1, 0], "further_charges_may_be_stable": true, "transition_levels": [{"charges": "+1/0", "above_valence_band_eV": 1.18, "below_conduction_band_eV": 0.02, "kind": "shallow donor"}]}, "ground_state": {"method": "r²SCAN+rVV10", "program": "our DFT code", "energy_above_hull_meV_per_atom": 5, "magnetic_order": "none"}, "notes_on_the_results": {"notes": ["VASP then ran HSE06 on two of the defect's structures and on the perfect cell, with the atoms held. Those are the states that were stable in r²SCAN or might become so, with any other spin that lay lowest in PBEsol but that neither of the two could hold, and the hybrid hasn't tested any other charge. The valence-band top is the perfect cell's highest level, moved by r²SCAN's step from its k-point to the true top, and the gap of 1.2 eV is HSE06's by our DFT code. These values leave out spin–orbit coupling, which narrows the ground state's gap by 0.30 eV.", "As the Fermi level rises through the gap, the defect's charge goes from +1 to 0. (+1/0) is shallow: no deeper state of its electron was found, and a hydrogen-like model with a calculated band mass of 0.35 free-electron masses binds it by roughly 0.019 eV. No negative state was found to be stable in the gap.", "Counting from the valence-band top, the study from r²SCAN+rVV10's energies, in the same gap, has (+1/0) shallow, about 0.019 eV from the conduction-band bottom by a hydrogen-like model.", "At a charge of +1, it has 1 Bi at 3.26 Å, 4 Sb at 3.29 to 3.42 Å, 4 Mg at 3.53 to 4.04 Å and 1 Ba at 4.18 Å, where Ba had 1 Bi at 3.43 Å, 4 Sb at 3.48 to 3.54 Å, 4 Mg at 3.60 to 4.03 Å and 1 Ba at 4.13 Å.", "Where La has a partly filled d or f shell, its levels are less sure, since its structures and spins come from semilocal functionals, and a hybrid too can misplace such a shell. At a charge of −1 the extra electrons spread widely from each of the search's usual starting structures that settled in PBEsol, whose conduction band lies too low. So four distorted starting structures were relaxed again at a k-point where that band lies 0.16 eV higher. None gave a settled structure with those electrons localised in the gap. A DX centre isn't ruled out.", "Another form of this crystal is 1 meV per atom lower, so this one may be unstable to a distortion that this supercell can't hold."], "on_the_method": {"known_error": "Twenty donors' levels were 0.13 eV from measured ones on average, but the eight deeper than 0.1 eV were 0.3 off and the worst 1.2."}}, "run_times": {"this_property": ["Our DFT code, r²SCAN single point, 2 runs (10 atoms): 15 s (24 k-points) and 37 s (144 k-points) on 4 vCPUs (AMD EPYC).", "Our DFT code, r²SCAN single point with band energies, 2 runs (10 atoms, 24 k-points): 18 s (bands at 9 k-points) and 37 s (bands at 47 k-points) on 4 vCPUs (AMD EPYC).", "Our DFT code, HSE06 single point with band energies (10 atoms, 48 k-points, bands at 2 k-points): 1.8 min on 32 vCPUs (AMD EPYC).", "Our DFT code, r²SCAN single point with band energies (10 atoms, 48 k-points, bands at 4 k-points): 18 s on 4 vCPUs (AMD EPYC).", "Our DFT code, r²SCAN DFPT Γ-point phonons, permittivity and Born charges with their ground state (10 atoms, 60 k-points, 225-point k-mesh for the density and further k-points of its own for the field's response): 2.5 min on 16 vCPUs (AMD EPYC).", "pydefect, finite-size charge corrections, 11 runs: 2 s each on 4 vCPUs (AMD EPYC), summing to 22 s.", "Its runs, timed or not, include those on the perfect crystal, and the semilocal search for the defect's structures."]}}